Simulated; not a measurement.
{"formula": "Cu4AgSn", "space_group": "F-43m", "property": "Bader charges", "method": {"name": "r²SCAN, with Bader's analysis of the density", "program": "our DFT code", "known_error": "In our tests on over 100 crystals, our DFT code's and VASP's mean charges of an element differed by 0.01 e in the median, and by about 0.3 e at most, in perchlorates, where our DFT code's match a calculation with all the electrons."}, "notes": ["A Bader charge is not an oxidation state: in a salt it's usually smaller, and in an alloy it also counts how the atoms share the space.", "Our own script averages the atoms' charges, and gives any maximum of the density on a bond between two like atoms of a non-metal or metalloid to those atoms.", "Electrons between the atoms, as in an electride, count as an atom's unless the density has a maximum there.", "The values leave out spin–orbit coupling.", "The remaining notes are on the crystal's structure and ground state.", "r²SCAN puts grey tin, the reference for Sn, about 0.1 eV per atom too far below white tin, the metal (against the real difference in Mehl et al., arXiv:2010.07168). So a metal's formation energy can be about 0.1 eV too high for each Sn atom, as our fit to measured intermetallics also finds, with a wide scatter. That changes its energy above the hull only where elemental Sn is a competing phase."], "structure": {"cell": {"a": 6.981}, "sites": [["Cu", "16e", 0.6253, 0.6253, 0.6253], ["Ag", "4a", 0, 0, 0], ["Sn", "4c", 0.25, 0.25, 0.25]], "relaxed_in": "r²SCAN", "starting_structure": "a calculated one from the Alexandria database"}, "values": {"mean_charges_e": {"Cu": -0.09, "Ag": -0.02, "Sn": 0.4}, "mean_basin_volumes_Å3": {"Cu": 12.4, "Ag": 16.8, "Sn": 18.7}}, "ground_state": {"method": "r²SCAN", "program": "our DFT code", "energy_above_hull_meV_per_atom": 51, "magnetic_order": "none"}, "run_times": {"this_property": ["Our DFT code, r²SCAN single point with Bader charges (6 atoms, 1,024 k-points): 9 s on 4 vCPUs (AMD EPYC)."]}}